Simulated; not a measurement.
{"conductor": "Ru (hcp)", "boundary": "(10-11)[1-210] symmetric tilt boundary", "disorientation_deg": 58, "guest": "Ti", "series": ["The resistance that guests add to the (10-11)[1-210] symmetric tilt boundary of Ru (hcp)", "The resistance that Ti adds to conductors' grain boundaries"], "method": "Landauer transmission at zero bias between two semi-infinite perfect crystals, from plane-wave PAW DFT in our DFT code, in r²SCAN, PBEsol and LAK (the meta-GGA of Lebeda, Aschebrock and Kümmel), all on one structure. The junction's potential comes from a slab of 46 atoms, with about 15 Å or more of each crystal, k-points that span 38 Å or more, a Gaussian smearing of 0.1 eV and no search for lower electronic states. Each crystal's potential comes from a bulk run of its own. The plane waves fade out smoothly around 450 eV in r²SCAN, 360 eV in PBEsol and 570 eV in LAK. The conductance per area, G, is averaged over the electrons' energies at 300 K, with the atoms at rest, and is summed over 1,613 inequivalent k-points in r²SCAN, which the program refined. With G₁ and G₂ the perfect crystals' ballistic conductances, the specific resistance is 1/G − (1/G₁ + 1/G₂)/2, a formula that takes the arriving electrons' directions to be randomised. 1 fΩ m² is 10⁻¹⁵ Ω m². Those sizes and methods are of the cell with 7.6 guests per nm². The clean boundary has the same cutoffs, in its own repeat.", "structure_found_by": "The clean boundary is flat, ordered and at 0 K. 1,969 trials on interatomic potentials, ranked by the learned potential PET-MAD, proposed its forms. r²SCAN relaxed the best in a periodic bicrystal, whose boundaries are about 14 Å apart, and this is the lowest that ended soundly, or the simplest that ties with it. It was then set between two perfect crystals at r²SCAN's lattice, which were held at the offset of that bicrystal's grains, and r²SCAN relaxed the 19 Å between them again, in a slab with about 7 Å or more of each. At 1.52 guests per nm², a learned potential proposed the guest's sites, r²SCAN relaxed 4 of them, and the lowest sound one was taken. Each denser cell starts from that site in a smaller repeat, with no new search, so it needn't be the lowest form at its coverage, and whether it would form wasn't calculated. Every cell was relaxed as a bicrystal with guests at one of its two boundaries, whose grains could part and slide, and then between perfect crystals as the clean one was. The guests are an ordered array, and not a random one. The dilute guest had no moment over 0.1 μB, so no cell has spin.", "tests": "On 15 ordered grain boundaries in 11 conductors, 25 Å of each crystal in the slab changed the resistance by at most 0.5%. Relaxing a region about 10 Å thicker around each of those boundaries changed its resistance by at most 2%. As a second code, SIESTA with TBtrans repeated 200 of our smaller ordered boundaries in PBEsol, on the same structures and by the same formula. Of those, 95 had a guest, and 183 were drawn at random. It gave no result on 2 more. Our DFT code's whole resistance differed from SIESTA's by a median 1.3%, and by at most 20%. In seven null tests, in which the guest was the host's own atom in a shaken supercell, the resistance came within 1.5% of the clean boundary's, and our margin for a real change is twice that. Without the refined run, what the guests add in the main method moved by a median 0.2% of the clean boundary's resistance, and by at most 3%, in 51 cells of 19 cases. A null test at copper's coherent twin was then 3.6% off, so without that run the margin is 7% at a boundary that reflects under a tenth.", "lab_check": "We found no usable measurement of what a known amount of an impurity adds to a boundary's resistance. On elemental metals' clean boundaries this method missed its lab check, as in earlier studies, since real polycrystals resisted up to several times as much.", "the_dilute_site": {"about": "In r²SCAN, PBEsol and RPBE, on r²SCAN's structures, scaled to each method's lattice, at a fixed length and at 0 K. A negative energy favours the boundary over the guest's lowest site in the bulk. In 20 tests, twice the area moved such an energy by about 0.04 eV on average (3 to 6% of the mean size), and by 0.2 eV at most. The lab check above isn't of these energies.", "sort": "in place of Ru", "distance_from_the_boundary's_plane_A": 0.0, "segregation_energy_eV": {"r²SCAN": -0.25, "PBEsol": -0.27, "RPBE": -0.25}}, "by_coverage": [{"guests_per_nm2": 1.52, "guests'_spacing_along_their_rows_and_between_those_A": [8.3, 7.9], "doubts": ["Some of these results are doubtful; see the notes after them."], "results": {"r²SCAN": {"specific_resistance_fOhm_m2": 0.385, "conductance_per_fOhm_m2": 1.0, "perfect_crystal's_ballistic_conductance_per_fOhm_m2": 1.63, "percent_of_channels_reflected": 38.5, "program's_estimate_of_the_k_sum's_error_in_the_conductance_percent": 0.9}, "PBEsol": {"specific_resistance_fOhm_m2": 0.383, "conductance_per_fOhm_m2": 0.9984, "perfect_crystal's_ballistic_conductance_per_fOhm_m2": 1.62, "percent_of_channels_reflected": 38.3, "program's_estimate_of_the_k_sum's_error_in_the_conductance_percent": 0.9}, "LAK": {"specific_resistance_fOhm_m2": 0.389, "conductance_per_fOhm_m2": 0.9976, "perfect_crystal's_ballistic_conductance_per_fOhm_m2": 1.63, "percent_of_channels_reflected": 38.8, "program's_estimate_of_the_k_sum's_error_in_the_conductance_percent": 0.9}}, "clean_boundary's_specific_resistance_fOhm_m2": {"r²SCAN": 0.284, "PBEsol": 0.284, "LAK": 0.288}, "added_resistance_fOhm_m2": {"r²SCAN": 0.1, "PBEsol": 0.1, "LAK": 0.101}, "added_as_percent_of_the_clean": {"r²SCAN": 35, "PBEsol": 35, "LAK": 35}, "agreement": "All 3 methods with a value have it raise the resistance, by 35%.", "in_r²SCAN": {"guest's_neighbours_within_1.25_times_its_shortest_bonds_A": {"Ru": [2.62, 2.62, 2.64, 2.72, 2.72, 2.76, 2.76, 2.76, 2.76, 2.9, 2.9, 2.9, 2.9]}, "widening_over_the_clean_boundary_A": 0.02, "grains'_slide_from_the_start_A": 0.0, "largest_change_in_a_distance_under_3.5_A_from_the_start_A": 0.0, "guest's_Bader_charge_e": 1.47}, "notes_on_the_results": {"doubts": ["In r²SCAN and PBEsol and LAK this cell or the clean one lacks the second, refined self-consistent run, so their difference is less sure."]}}, {"guests_per_nm2": 2.53, "guests'_spacing_along_their_rows_and_between_those_A": [6.3, 6.2], "doubts": ["Some of these results are doubtful; see the notes after them."], "results": {"r²SCAN": {"specific_resistance_fOhm_m2": 0.434, "conductance_per_fOhm_m2": 0.9532, "perfect_crystal's_ballistic_conductance_per_fOhm_m2": 1.63, "percent_of_channels_reflected": 41.4, "program's_estimate_of_the_k_sum's_error_in_the_conductance_percent": 0.7}, "PBEsol": {"specific_resistance_fOhm_m2": 0.43, "conductance_per_fOhm_m2": 0.9535, "perfect_crystal's_ballistic_conductance_per_fOhm_m2": 1.62, "percent_of_channels_reflected": 41.0, "program's_estimate_of_the_k_sum's_error_in_the_conductance_percent": 0.7}, "LAK": {"specific_resistance_fOhm_m2": 0.443, "conductance_per_fOhm_m2": 0.9469, "perfect_crystal's_ballistic_conductance_per_fOhm_m2": 1.63, "percent_of_channels_reflected": 41.9, "program's_estimate_of_the_k_sum's_error_in_the_conductance_percent": 0.7}}, "clean_boundary's_specific_resistance_fOhm_m2": {"r²SCAN": 0.284, "PBEsol": 0.284, "LAK": 0.288}, "added_resistance_fOhm_m2": {"r²SCAN": 0.15, "PBEsol": 0.147, "LAK": 0.155}, "added_as_percent_of_the_clean": {"r²SCAN": 53, "PBEsol": 52, "LAK": 54}, "agreement": "All 3 methods with a value have it raise the resistance, by 52% to 54%.", "in_r²SCAN": {"guest's_neighbours_within_1.25_times_its_shortest_bonds_A": {"Ru": [2.63, 2.63, 2.63, 2.72, 2.72, 2.77, 2.77, 2.77, 2.77, 2.89, 2.89, 2.89, 2.89]}, "widening_over_the_clean_boundary_A": 0.03, "grains'_slide_from_the_start_A": 0.0, "largest_change_in_a_distance_under_3.5_A_from_the_start_A": 0.06, "guest's_Bader_charge_e": 1.46}, "notes_on_the_results": {"doubts": ["In r²SCAN and PBEsol and LAK this cell or the clean one lacks the second, refined self-consistent run, so their difference is less sure."]}}, {"guests_per_nm2": 7.6, "guests'_spacing_along_their_rows_and_between_those_A": [2.7, 4.9], "doubts": ["Some of these results are doubtful; see the notes after them."], "results": {"r²SCAN": {"specific_resistance_fOhm_m2": 0.748, "conductance_per_fOhm_m2": 0.7337, "perfect_crystal's_ballistic_conductance_per_fOhm_m2": 1.63, "percent_of_channels_reflected": 54.9, "program's_estimate_of_the_k_sum's_error_in_the_conductance_percent": 0.7}, "PBEsol": {"specific_resistance_fOhm_m2": 0.743, "conductance_per_fOhm_m2": 0.7346, "perfect_crystal's_ballistic_conductance_per_fOhm_m2": 1.62, "percent_of_channels_reflected": 54.6, "program's_estimate_of_the_k_sum's_error_in_the_conductance_percent": 0.7}, "LAK": {"specific_resistance_fOhm_m2": 0.757, "conductance_per_fOhm_m2": 0.7294, "perfect_crystal's_ballistic_conductance_per_fOhm_m2": 1.63, "percent_of_channels_reflected": 55.2, "program's_estimate_of_the_k_sum's_error_in_the_conductance_percent": 0.7}}, "clean_boundary's_specific_resistance_fOhm_m2": {"r²SCAN": 0.284, "PBEsol": 0.284, "LAK": 0.288}, "added_resistance_fOhm_m2": {"r²SCAN": 0.463, "PBEsol": 0.459, "LAK": 0.469}, "added_as_percent_of_the_clean": {"r²SCAN": 163, "PBEsol": 162, "LAK": 163}, "agreement": "All 3 methods with a value have it raise the resistance, by 162% to 163%.", "in_r²SCAN": {"guest's_neighbours_within_1.25_times_its_shortest_bonds_A": {"Ru": [2.61, 2.63, 2.63, 2.85, 2.85, 2.85, 2.85, 2.9, 2.9, 2.9, 2.9], "Ti": [2.7, 2.7]}, "widening_over_the_clean_boundary_A": 0.13, "grains'_slide_from_the_start_A": 0.01, "largest_change_in_a_distance_under_3.5_A_from_the_start_A": 0.07, "guest's_Bader_charge_e": 1.35}, "notes_on_the_results": {"doubts": ["In r²SCAN and PBEsol and LAK this cell or the clean one lacks the second, refined self-consistent run, so their difference is less sure."]}}], "the_boundary": {"about": "In r²SCAN, for the clean boundary in the periodic bicrystal. A bond joins atoms within 3.24 Å. An atom is disturbed if its neighbours lie, as a root mean square, over a tenth of the shortest bond from their places in either grain.", "lattice_constants_A": [2.704, 2.704, 4.262], "energy_J_m2": 0.591, "excess_volume_A3_per_A2": 0.06, "repeat's_area_A2": 13.2, "the_boundary's_plane_is": "a mirror", "disturbed_atoms_per_nm2": 15.2, "net_bonds_missing_per_nm2": 0.0, "shortest_distances_A": {"bicrystal": {"Ru–Ru": 2.53}, "bulk": {"Ru–Ru": 2.64}}}, "structure_at_7.6_guests_per_nm2": {"guest's_place_among_the_atoms_between_counted_from_0": 9, "repeat_in_the_plane_A": [[2.7041, 0.0, 0.0], [-1.352, 4.8633, 0.0]], "lower_crystal": {"fills_the_heights_below_A": 5.165, "vectors_A": [[-2.7041, 0.0, 0.0], [-1.3521, -4.8633, 0.0], [1.352, 1.1277, 2.0524]], "atoms_A": [["Ru", -2.031, 5.614, 6.362], ["Ru", -0.679, 4.122, 8.072]]}, "atoms_between_A": [["Ru", 0.673, 2.996, 6.017], ["Ru", 2.025, 0.753, 6.364], ["Ru", -0.679, 4.129, 8.073], ["Ru", 0.673, 1.884, 8.412], ["Ru", 2.025, 0.396, 10.124], ["Ru", -0.679, 2.999, 10.464], ["Ru", 0.673, 1.507, 12.174], ["Ru", 0.673, 4.14, 12.515], ["Ru", 0.672, 0.34, 14.499], ["Ti", -0.678, 2.597, 14.499], ["Ru", 0.673, 4.14, 16.482], ["Ru", 0.673, 1.507, 16.822], ["Ru", -0.679, 2.999, 18.533], ["Ru", 2.025, 0.396, 18.872], ["Ru", 0.673, 1.884, 20.584], ["Ru", -0.679, 4.129, 20.923], ["Ru", 2.025, 0.753, 22.632], ["Ru", 0.673, 2.996, 22.979]], "upper_crystal": {"fills_the_heights_above_A": 23.832, "vectors_A": [[2.7041, 0.0, 0.0], [1.3521, 4.8633, 0.0], [-1.352, -1.1277, 2.0524]], "atoms_A": [["Ru", -0.679, 4.122, 20.924], ["Ru", -2.031, 5.614, 22.635]]}}, "run_times": ["r²SCAN relaxation between two leads, in our DFT code, 2 runs (30 atoms): 27 to 113 s each on 16 vCPUs (AMD EPYC, Intel Xeon).", "r²SCAN relaxation of a bicrystal and its third vector, in our DFT code, 2 runs (84 to 140 atoms): 74 to 234 s each on 32 vCPUs (AMD EPYC, Intel Xeon).", "r²SCAN relaxation of a bicrystal and its third vector, in our DFT code, 2 runs (84 to 140 atoms): 11 to 19 s each on one H200.", "r²SCAN relaxation between two leads, in our DFT code, 2 runs (90 to 150 atoms): 120 to 272 s each on 32 vCPUs (AMD EPYC).", "r²SCAN transmission in our DFT code (230 atoms): 284 s on one H100.", "PBEsol transmission in our DFT code (230 atoms): 243 s on one H100.", "LAK transmission in our DFT code (230 atoms): 319 s on one H100.", "r²SCAN transmission in our DFT code, 2 runs (46 atoms): 617 to 818 s each on 16 vCPUs (AMD EPYC, Intel Xeon).", "PBEsol transmission in our DFT code, 2 runs (46 atoms): 540 to 885 s each on 16 vCPUs (AMD EPYC, Intel Xeon).", "LAK transmission in our DFT code, 2 runs (46 atoms): 641 to 2,366 s each on 16 vCPUs (Intel Xeon).", "r²SCAN transmission in our DFT code (138 atoms): 2,338 s on 32 vCPUs (AMD EPYC).", "PBEsol transmission in our DFT code (138 atoms): 2,827 s on 32 vCPUs (Intel Xeon).", "LAK transmission in our DFT code (138 atoms): 1,975 s on 32 vCPUs (AMD EPYC).", "r²SCAN relaxation of a bicrystal and its third vector, in our DFT code, 2 runs (28 atoms): 25 to 44 s each on 16 vCPUs (AMD EPYC)."]}